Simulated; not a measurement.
{"formula": "ZrAs", "space_group": "P6_3/mmc", "property": "Bader charges", "method": {"name": "r²SCAN, with Bader's analysis of the density", "program": "our DFT code", "known_error": "In our tests on over 100 crystals, our DFT code's and VASP's mean charges of an element differed by 0.01 e in the median, and by about 0.3 e at most, in perchlorates, where our DFT code's match a calculation with all the electrons."}, "notes": ["Sites are numbered by element in the order of the structure's list, and are given only where an element's atoms differ by 0.05 e or more.", "A Bader charge is not an oxidation state: in a salt it's usually smaller, and in an alloy it also counts how the atoms share the space.", "Our own script averages the atoms' charges, and gives any maximum of the density on a bond between two like atoms of a non-metal or metalloid to those atoms.", "Electrons between the atoms, as in an electride, count as an atom's unless the density has a maximum there."], "caution": "The crystal's structure or ground state is in some doubt; see the notes after the results.", "structure": {"cell": {"a": 3.832, "c": 12.89}, "sites": [["Zr", "4f", "1/3", "2/3", 0.6168], ["As", "2a", 0, 0, 0], ["As", "2c", "1/3", "2/3", 0.25]], "relaxed_in": "r²SCAN", "starting_structure": "a measured one from the Crystallography Open Database"}, "values": {"mean_charges_e": {"Zr": 1.65, "As": -1.65}, "charges_of_unlike_sites_e": {"As1": -1.76, "As2": -1.53}, "mean_basin_volumes_Å3": {"Zr": 14.5, "As": 26.4}}, "ground_state": {"method": "r²SCAN", "program": "our DFT code", "energy_above_hull_meV_per_atom": 0, "magnetic_order": "none"}, "notes_on_the_results": {"notes": ["The remaining notes are on the crystal's structure and ground state.", "Learned potentials relaxed some other structures of this formula and put them higher, and DFT didn't calculate them, so one may still be lower."]}, "run_times": {"this_property": ["Our DFT code, r²SCAN single point with Bader charges (8 atoms, 676 k-points): 10 s on 4 vCPUs (AMD EPYC)."]}}